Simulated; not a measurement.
{"formula": "TiPO4", "space_group": "Cmcm", "property": "band gap", "method": {"name": "HSE06, without phonons or spin–orbit coupling", "program": "dft", "known_error": "In our tests on seven magnetic oxides of Ti or V, HSE06's gap was 0.9 to 2.2 eV wider than the measured one."}, "notes": ["Whether the gap is direct is judged in the zone of the magnetic cell, which is 4 times as large as the crystal's primitive cell and folds its bands.", "Excitations within a partly filled d shell can absorb light far below this gap.", "The remaining notes are on the crystal's structure and ground state.", "r²SCAN+U can choose the wrong magnetic order, or give one to a crystal that really has none.", "A U can give moments to a compound with one d electron that really has none, as it does the metal SrVO₃, and VO₂, whose ions really pair."], "values": {"band_gap_eV": 3.24, "gap_type": "indirect", "least_direct_gap_eV": 3.29, "sizes_of_the_largest_moments_within_atomic_spheres_μB": {"Ti": 0.69}}, "structure": {"cell": {"a": 5.304, "b": 7.935, "c": 6.434}, "sites": [["Ti", "4a", 0, 0, 0], ["P", "4c", 0, 0.3494, 0.25], ["O", "8f", 0, 0.2423, 0.0541], ["O", "8g", 0.2411, 0.4616, 0.25]], "relaxed_in": "r²SCAN+U (U = 1.4 eV on Ti)", "starting_structure": "a calculated one from the Open Quantum Materials Database"}, "ground_state": {"method": "r²SCAN+U", "program": "dft", "energy_above_hull_meV_per_atom": 0, "band_gap_eV": 2.18, "magnetic_order": "antiferromagnetic"}, "notes_on_the_results": {"notes": ["The remaining notes are on the crystal's structure and ground state.", "The crystal's relaxation began in space group Pnma with 48 atoms in the primitive cell, and ended within 0.03 Å of the higher symmetry of space group Cmcm."]}, "run_times": {"this_property": ["HSE06 single point with band energies (48 atoms, 18 k-points, bands at 6 k-points, spin-polarised): 56 s on 32 vCPUs (AMD EPYC)."]}}